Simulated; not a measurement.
{"formula": "Ba2LaAg5S6", "space_group": "C2/m", "property": "point defect", "of": {"defect": "Eu on La's site"}, "method": {"name": "HSE06 supercell at one k-point, with the atoms held where r²SCAN left them after a search in PBEsol, and corrected for its size", "program": "VASP 6.6.1, with our DFT code for the band gap and the permittivities, and pydefect 0.10.1 for the correction", "known_error": "Levels of a 4f shell weren't checked against measurement, but in r²SCAN Eu's lay 1.1 and 2.9 eV nearer the valence band, in two crystals, than an empirical model of spectra puts them."}, "notes": ["Charges from +2 to −2 were calculated, in a supercell of 56 atoms whose images lie 9.5 Å apart. There, at one mean-value k-point, away from Γ, VASP relaxed 17 defect structures with PBEsol, and then, with r²SCAN, the best at each charge that the defect held. A relaxation stops, often at its first step in the second functional, once it is predicted to gain under 4 meV more in the first or 8 meV in the second, and that gain is counted. One that runs out of steps may have up to 50 meV left. The size correction (after Kumagai and Oba) uses a static permittivity of 13.2 to 14.9 by axis.", "Each charge's spin was set by Hund's rule. An electron that might trap itself beside it wasn't sought.", "The remaining notes are on the crystal's structure and ground state.", "r²SCAN puts Cu's and Ag's filled d levels too high, so such a compound's gap is typically 0.6 to 1.1 eV too narrow, and can close."], "caution": "Some of these results are doubtful; see the notes after them.", "structure": {"cell": {"a": 14.033, "b": 4.266, "c": 11.261, "beta": 94.75}, "sites": [["Ag", "2a", 0, 0, 0], ["Ag", "4i", 0.0195, 0, 0.2533], ["Ag", "4i", 0.3563, 0, 0.0358], ["Ba", "4i", 0.251, 0, 0.709], ["La", "2d", 0, 0.5, 0.5], ["S", "4i", 0.1322, 0, 0.4477], ["S", "4i", 0.1581, 0, 0.0996], ["S", "4i", 0.414, 0, 0.2574]], "relaxed_in": "r²SCAN", "starting_structure": "a measured one from the Crystallography Open Database"}, "values": {"stable_charges": null, "transition_levels": null}, "ground_state": {"method": "r²SCAN", "program": "our DFT code", "energy_above_hull_meV_per_atom": 0, "magnetic_order": "none"}, "notes_on_the_results": {"notes": ["VASP then ran HSE06 on two of the defect's structures and on the perfect cell, with the atoms held. Those are the states that were stable in r²SCAN or might become so, with any other spin that lay lowest in PBEsol but that neither of the two could hold, and the hybrid hasn't tested any other charge. The valence-band top is the perfect cell's highest level, moved by r²SCAN's step from its k-point to the true top, and the gap of 2.3 eV is HSE06's by our DFT code.", "Its levels in HSE06 aren't settled, since not every run finished soundly.", "Counting from the valence-band top, the study from r²SCAN's energies, in the same gap, has (0/−1) at 0.56 eV.", "These further numbers aren't settled. HSE06 has only a state at a charge of −1, and so no level."]}, "run_times": {"this_property": ["Our DFT code, r²SCAN single point (14 atoms, 36 k-points): 9 s on 4 vCPUs (AMD EPYC 9R45).", "Our DFT code, HSE06 single point with band energies (14 atoms, 36 k-points, bands at 2 k-points): 2.4 min on 16 vCPUs (AMD EPYC).", "Our DFT code, r²SCAN single point with band energies (14 atoms, 60 k-points, bands at 4 k-points): 10 s on 4 vCPUs (AMD EPYC).", "Our DFT code, r²SCAN DFPT Γ-point phonons, permittivity and Born charges with their ground state (14 atoms, 60 k-points, further k-points of its own for the field's response): 69 s on 16 vCPUs (AMD EPYC).", "pydefect, finite-size charge corrections, 17 runs: 2 to 3 s each on 4 vCPUs, summing to 36 s.", "Its runs, timed or not, include those on the perfect crystal, and the semilocal search for the defect's structures."]}}